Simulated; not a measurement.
{"formula": "Rh5Ir", "space_group": "P4/mmm", "property": "Bader charges", "method": {"name": "r²SCAN, with Bader's analysis of the density", "program": "our DFT code", "known_error": "In our tests on over 100 crystals, our DFT code's and VASP's mean charges of an element differed by 0.01 e in the median, and by about 0.3 e at most, in perchlorates, where our DFT code's match a calculation with all the electrons."}, "notes": ["Sites are numbered by element in the order of the structure's list, and are given only where an element's atoms differ by 0.05 e or more.", "A Bader charge is not an oxidation state: in a salt it's usually smaller, and in an alloy it also counts how the atoms share the space.", "Our own script averages the atoms' charges, and gives any maximum of the density on a bond between two like atoms of a non-metal or metalloid to those atoms.", "Electrons between the atoms, as in an electride, count as an atom's unless the density has a maximum there.", "The values leave out spin–orbit coupling."], "structure": {"cell": {"a": 2.692, "c": 11.423}, "sites": [["Rh", "1a", 0, 0, 0], ["Rh", "2g", 0, 0, 0.3339], ["Rh", "2h", 0.5, 0.5, 0.1654], ["Ir", "1d", 0.5, 0.5, 0.5]], "relaxed_in": "r²SCAN", "starting_structure": "a calculated one from the Alexandria database"}, "values": {"mean_charges_e": {"Rh": 0.02, "Ir": -0.09}, "charges_of_unlike_sites_e": {"Rh1": 0.01, "Rh2": 0.05, "Rh3": -0.01}, "mean_basin_volumes_Å3": {"Rh": 13.6, "Ir": 14.7}}, "ground_state": {"method": "r²SCAN", "program": "our DFT code", "energy_above_hull_meV_per_atom": 7, "magnetic_order": "none"}, "run_times": {"this_property": ["Our DFT code, r²SCAN single point with Bader charges (6 atoms, 972 k-points): 23 s on 4 vCPUs (Intel Xeon)."]}}